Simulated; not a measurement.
{"formula": "Ca3N2", "space_group": "Ia-3", "property": "vacancy", "of": {"defect": "N vacancy", "site": ["N", "8a", 0, 0, 0], "charge": 0}, "method": {"name": "r²SCAN supercell, relaxed in a fixed cell", "program": "dft", "known_error": "In 25 pure metals the vacancy's energy was 0.3 eV from the measured one on average and up to 1.1 eV off, and five vacancies other than O's in compounds with a gap were 0.2 to 1.1 eV too low; no alloy or metallic compound was checked, and of magnetic compounds only two oxides, whose O vacancies were 0.3 and 0.9 eV too high."}, "notes": ["It is in a supercell of 80 atoms that repeats every 11.4 Å.", "In the compound the chemical potential of N is at most its element's, and wherever it is lower, the vacancy costs less by as much.", "This functional tends to spread electrons that may really be localised, with a distortion and a deep level, and no starting structure was made to localise a single one.", "Only the neutral defect was calculated, though in a crystal with a gap a charged one may cost less.", "An element's sites are numbered in the order in which the structure lists them.", "The remaining notes are on the crystal's structure and ground state.", "The gap in r²SCAN is typically 20 to 30% too narrow, by our tests."], "structure": {"cell": {"a": 11.402}, "sites": [["Ca", "48e", 0.096, 0.1396, 0.6326], ["N", "8a", 0, 0, 0], ["N", "24d", 0.2893, 0, 0.25]], "relaxed_in": "r²SCAN", "starting_structure": "a calculated one from the Materials Project"}, "values": {"formation_energy_with_its_atom_put_in_its_element_eV": 2.62, "the_same_with_no_atom_moved_eV": 3.27, "element_as": "N₂ molecules", "change_of_net_moment_muB": null}, "ground_state": {"method": "r²SCAN", "program": "dft", "energy_above_hull_meV_per_atom": 0, "magnetic_order": "none"}, "notes_on_the_results": {"notes": ["Of the sites that DFT relaxed, the cheapest is N1.", "Relaxing moves the nearest atoms: 6 Ca by 0.16 Å outwards.", "It has no moment in this cell, where both spins share an odd number of electrons equally, though a lone vacancy would have at least one unpaired. A state with 1.0 μB lies 0.11 eV lower in this cell. It was set aside, since it lies higher once each has its estimated correction for band filling. That estimate is rough for such a vacancy, so its moment is unsure. The crystal's gap in r²SCAN is 1.54 eV, and the vacancy leaves 2.0 electrons in it, about 0.7 eV above the valence band, and 1.0 electrons in the conduction band or near it. Electrons or holes crowd the band of so small a cell, and an estimate of that, 0.51 eV, has been taken off the energy. Even so, the vacancy's energy can lie 0.5 eV from a lone one's.", "A learned potential (PET-OMat) gave DFT its first guesses, and found no other low minimum by pushing the atoms around this vacancy. Also relaxed: N2, 0.15 eV higher (its largest move is Ca's 0.17 Å and its highest filled level lies about 2.1 eV above the valence band)."]}, "run_times": {"this_property": ["The learned potential PET-OMat, relaxations of a supercell with a vacancy (79 atoms, 2 defect positions): 28 s on 16 vCPUs (AMD EPYC).", "r²SCAN relaxation in a fixed cell, 5 runs (4 k-points): from 14 s (80 atoms, 4 steps) to 71 s (79 atoms, spin-polarised, 6 steps) on 16 vCPUs (AMD EPYC), summing to 2.6 min.", "r²SCAN single point, 8 runs: from 9 s (40 atoms, 54 k-points) to 56 s (79 atoms, 3×3×3 k-mesh) on 16 vCPUs, summing to 3.8 min.", "r²SCAN single point, 2 runs: 13 s (40 atoms, 2×2×2 k-mesh) and 23 s (79 atoms, 4 k-points) on 4 vCPUs (AMD EPYC).", "Together these used 1.9 vCPU-hours.", "Its runs, timed or not, include those on the perfect crystal, but not any shared ones behind its element's energy."]}}